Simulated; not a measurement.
{"formula": "ReH7C2O5", "space_group": "P-1", "property": "relaxed structure and formation energy", "method": {"name": "r²SCAN+rVV10", "program": "dft", "known_error": "On molecular and organic crystals with hydrogen in our tests, none with a Hubbard U, it put 14 formation energies 0.1 eV per atom below their measured enthalpies, and made volumes 5% too small, on average. Its competing phases and elements may have used any of our builds. Put on one zero, their energies agreed within 0.13 meV per atom in nine of ten, but about one magnetic run in fifty ended in another state."}, "notes": ["The values with spin–orbit coupling rest on a further run, with no atom moved. All the others leave it out.", "The hull is built from a list of measured and predicted phases of these elements, in the same method. Most of those were relaxed by a learned potential and then loosely by DFT, which in a few left the potential's cell as it was.", "In our tests the cohesive energies of 22 transition metals missed by 0.4 eV per atom on average, and a compound carries its elements' errors in proportion.", "The formation energy leaves out zero-point energy, which matters with so much hydrogen.", "The cohesive energy is relative to free atoms, and not to free molecules.", "An organic compound can lie far above the hull and still keep, since its bonds change only over high barriers.", "A label such as H1 counts that element's sites, in the structure's order.", "The formation energy is relative to hcp Re, H₂ molecules, graphite and O₂ molecules.", "Our list of phases has no other structure of this formula, so none was compared.", "In a crystal of molecules, the gap in r²SCAN+rVV10 was typically 35 to 45% narrower than by G₀W₀ in our tests."], "values": {"formation_energy_eV_per_atom": -0.812, "energy_above_hull_meV_per_atom": 192, "cohesive_energy_eV_per_atom": 4.41, "band_gap_eV": 3.6, "gap_is_direct": false, "least_direct_gap_eV": 3.64, "density_g_per_cm3": 3.7, "volume_Å3_per_atom": 8.89, "magnetic_order": "none", "formation_energy_with_spin_orbit_eV_per_atom": -0.806, "band_gap_with_spin_orbit_eV": 3.55, "least_direct_gap_with_spin_orbit_eV": 3.59, "dimensions_of_bonding": 0, "is_polar": false, "nearest_neighbours_Å": {"H–O": 0.98, "H–C": 1.09, "C–O": 1.44, "Re–O": 1.71}, "neighbours": {"Re": "6 O (3 at 1.71 to 1.72 and 3 at 2.09 to 2.26 Å) [ReO₆ octahedron, uneven bonds, angles 68 to 106°]", "H1, H2, H3, H4, H5 and H6": "1 C at 1.09 Å", "H7": "1 O at 0.98 Å, facing 1 O at 1.76 Å (O–H···O 155°)", "C1 and C2": "3 H at 1.09 Å and 1 O at 1.44 Å", "O1, O3 and O4": "1 Re at 1.71 to 1.72 Å", "O2": "1 C at 1.44 Å and 2 Re at 2.09 and 2.12 Å", "O5": "1 H at 0.98 Å, 1 C at 1.44 Å and 1 Re at 2.26 Å (C–O–Re 122°)"}, "shortest_distances_of_other_pairs_Å": {"Re–Re": 3.49}, "lowest_mixture_of_other_formulas": [{"formula": "H2O", "space_group": "R-3", "share_of_atoms": 0.7, "formation_energy_eV_per_atom": -1.067, "structure_is_from": "the Materials Project"}, {"formula": "ReO2", "space_group": "Pbcn", "share_of_atoms": 0.15, "formation_energy_eV_per_atom": -1.69, "structure_is_from": "the Materials Project"}, {"formula": "C", "share_of_atoms": 0.125}, {"formula": "Re2C", "space_group": "P6_3/mmc", "share_of_atoms": 0.025, "formation_energy_eV_per_atom": -0.104, "structure_is_from": "the Materials Project"}], "energy_above_that_mixture_meV_per_atom": 192}, "measured": ["The calculation began from the structure of COD 4323293 (Herrmann et al., Inorganic Chemistry, 1997, doi:10.1021/ic951508j).", "Measured: volume 9.44 Å³/atom (193 K, diffraction)."], "structure": {"cell": {"a": 6.175, "b": 6.555, "c": 7.863, "alpha": 109.55, "beta": 100.79, "gamma": 109.32}, "sites": [["Re", "2i", 0.03, 0.2644, 0.1761], ["H", "2i", 0.1064, 0.1502, 0.6691], ["H", "2i", 0.2477, 0.4155, 0.8876], ["H", "2i", 0.36, 0.9689, 0.3184], ["H", "2i", 0.3795, 0.2054, 0.8394], ["H", "2i", 0.3412, 0.7876, 0.5754], ["H", "2i", 0.422, 0.244, 0.5134], ["H", "2i", 0.5178, 0.7704, 0.8373], ["C", "2i", 0.2098, 0.2271, 0.8212], ["C", "2i", 0.4637, 0.1631, 0.3863], ["O", "2i", 0.0698, 0.3079, 0.4086], ["O", "2i", 0.0637, 0.1048, 0.9098], ["O", "2i", 0.1845, 0.5388, 0.1842], ["O", "2i", 0.2714, 0.7931, 0.9122], ["O", "2i", 0.3999, 0.2628, 0.2568]], "relaxed_in": "r²SCAN+rVV10", "before_relaxation": {"source": "a measured one from the Crystallography Open Database", "space_group": "P-1", "cell": {"a": 6.276, "b": 6.72, "c": 8.005, "alpha": 109.39, "beta": 99.48, "gamma": 110.31}, "sites": [["Re", "2i", 0.0291, 0.2574, 0.172], ["H", "2i", 0.15, 0.1505, 0.7125], ["H", "2i", 0.1943, 0.3774, 0.8543], ["H", "2i", 0.3439, 0.9997, 0.3347], ["H", "2i", 0.3715, 0.2627, 0.8691], ["H", "2i", 0.3861, 0.8246, 0.604], ["H", "2i", 0.4432, 0.2478, 0.4997], ["H", "2i", 0.4924, 0.7605, 0.8049], ["C", "2i", 0.206, 0.232, 0.826], ["C", "2i", 0.454, 0.161, 0.381], ["O", "2i", 0.056, 0.291, 0.399], ["O", "2i", 0.071, 0.104, 0.913], ["O", "2i", 0.193, 0.529, 0.186], ["O", "2i", 0.262, 0.789, 0.916], ["O", "2i", 0.393, 0.254, 0.251]]}}, "notes_on_the_results": {"notes": ["DFT reaches this structure both by itself and after a learned potential has taken the relaxation's first steps. No distortion of lower symmetry was looked for, except any that an order of spins or orbitals brings, so the crystal may be unstable against one.", "Its volume ends 6% smaller than in the measured structure from which it began. The calculation leaves out thermal and zero-point expansion.", "Through its 6 O, Re shares an edge with 1 Re. That count leaves out C.", "The strongest bonds, judged by their lengths, form separate Re₂H₁₄C₄O₁₀ groups, and the shortest contact between those is H–O at 1.76 Å. Between atoms other than H it is O–O at 2.68 Å.", "No moments survive from a start with parallel spins.", "The band gap is indirect, from a point near k = (0.27, −0.33, 0.3) to the zone-boundary point k = (0.5, 0, −0.5). The least direct gap lies at the zone-boundary point k = (0.5, 0, 0). Here k is in the reciprocal axes of the conventional cell."]}, "run_times": {"relaxation_and_ground_state": ["The learned potential PET-MAD, first guess at the structure, which DFT may not use (30 atoms): 24 s on 4 vCPUs (AMD EPYC).", "r²SCAN+rVV10 single point, 3 runs (30 atoms, 36 k-points): from 6 s to 8 s (spin-polarised) on 16 vCPUs (AMD EPYC), summing to 21 s.", "r²SCAN+rVV10 relaxation, 4 runs (30 atoms): from 7 s (36 k-points, 4 steps) to 22 s (36 k-points, 14 steps) on 16 vCPUs (AMD EPYC), summing to 54 s.", "r²SCAN+rVV10 single point with band energies, 3 runs (30 atoms, 36 k-points): from 6 s (bands at 59 k-points) to 9 s (bands at 155 k-points) on 16 vCPUs (AMD EPYC), summing to 21 s.", "r²SCAN+rVV10+SOC single point with band energies (30 atoms, 36 k-points, bands at 15 k-points): 16 s on 16 vCPUs (AMD EPYC).", "Together these used 31 vCPU-minutes."]}}